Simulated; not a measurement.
{"formula": "Cd2Ru(CN)6", "space_group": "P-31m", "property": "lattice thermal conductivity", "of": {"temperature_K": 300}, "method": {"name": "the phonons' Boltzmann equation with three-phonon, four-phonon and isotope scattering, and wave-like tunnelling between branches, on forces from r²SCAN", "program": "The DFT code, and phono3py 4.13, with our own scripts for the force constants, the four-phonon rates and the isotopes' scattering", "known_error": "In our test of r²SCAN near 300 K on 44 crystals that are bonded in three dimensions, it lay typically 13% above single crystals' measured values and 50% above polycrystals', and one in ten was off by a factor of 2. Our first tests had four-phonon rates from the quartic constants alone. With this record's method, on r²SCAN's or r²SCAN+rVV10's forces from the DFT code, 68 crystals' conductivities near 300 K lay a median of 12% above their measured values, and missed them by a factor of 1.3 on average. Most of those have no molecular ion."}, "notes": ["The crystal is taken as perfectly ordered, and any mixing of its elements on one kind of site, as in a solid solution, would usually lower the conductivity, and greatly if their masses differ widely.", "The conductivity is a mean over directions, for the perfect lattice as it is at 0 K, whether or not that survives to this temperature.", "The force constants were fitted to the forces in 84 randomly displaced supercells, with Born charges found by perturbation theory with r²SCAN.", "The strongest bonds set the cubic forces' share, which says little of a loosely held atom.", "The carriers' medians are weighted by the heat that each mode carries, and that of the free path needn't be the product of the other two. These medians follow whichever modes still carry the heat, so more scattering can raise them.", "Branches are counted from the lowest at each wavevector.", "The phonons' mesh has 567 wavevectors, and a listed mode's share of the heat is that of all its equivalent wavevectors together. The modes nearest Γ also stand for the longer waves that the mesh misses, so their shares, and those of the lowest frequencies, depend on the mesh.", "Tunnelling between branches is in the conductivity, and is left out of the shares of the heat and of the medians.", "Wavevectors q are in the reciprocal axes of the conventional cell.", "The remaining notes are on the crystal's structure and ground state.", "The gap in r²SCAN is typically 20 to 30% too narrow, by our tests."], "values": {"conductivity_W_per_m_K": 2.6, "conductivity_by_axis_W_per_m_K": {"a": 2.5, "b": 2.5, "c": 2.9}, "isotopically_pure_conductivity_W_per_m_K": 2.7, "conductivity_in_100_nm_grains_W_per_m_K": 1.9, "conductivity_by_axis_within_one_100_nm_grain_W_per_m_K": {"a": 1.8, "b": 1.8, "c": 2.2}, "frequency_below_which_heat_is_carried_in_100_nm_grains_cm-1": {"50%": 51, "90%": 158}, "percent_of_heat_by_the_lowest_three_branches_in_100_nm_grains": 72, "lattice_thermal_diffusivity_mm2_per_s": 1.4, "isochoric_heat_capacity_MJ_per_m3_K": 1.89, "heat_carriers": {"median_free_path_nm": 30, "median_speed_km_per_s": 2.1, "median_lifetime_ps": 13, "percent_of_heat_capacity_that_carries_half_the_heat": 0.83}, "frequency_below_which_heat_is_carried_cm-1": {"50%": 39, "90%": 112}, "percent_of_heat_by_frequency_cm-1": {"0 to 20": 14, "20 to 40": 38, "40 to 60": 23, "60 to 80": 8, "80 to 100": 5, "100 to 120": 3, "120 to 140": 1, "140 to 160": 1, "160 to 180": 1, "180 to 200": 1, "over 200": 5}, "percent_of_heat_by_branch": {"1": 36, "2": 28, "3": 16, "4": 5, "5": 2, "6": 2, "7 to 45": 11}, "modes_that_carry_the_most_heat": [{"branch": 1, "at": "q = (1/9, 0, 0)", "equivalent_wavevectors": 6, "frequency_cm-1": 14, "speed_km_per_s": 2.1, "lifetime_ps": 140, "percent_of_heat": 8.3}, {"branch": 1, "at": "q = (1/9, 0, 1/7)", "equivalent_wavevectors": 12, "frequency_cm-1": 20, "speed_km_per_s": 2.0, "lifetime_ps": 54, "percent_of_heat": 5.6}, {"branch": 3, "at": "q = (1/9, 0, 0)", "equivalent_wavevectors": 6, "frequency_cm-1": 32, "speed_km_per_s": 4.6, "lifetime_ps": 18, "percent_of_heat": 5.1}, {"branch": 2, "at": "q = (1/9, 0, 1/7)", "equivalent_wavevectors": 12, "frequency_cm-1": 27, "speed_km_per_s": 3.1, "lifetime_ps": 21, "percent_of_heat": 5.0}, {"branch": 3, "at": "q = (1/9, 0, 1/7)", "equivalent_wavevectors": 12, "frequency_cm-1": 52, "speed_km_per_s": 4.6, "lifetime_ps": 6.6, "percent_of_heat": 3.5}, {"branch": 2, "at": "q = (1/9, 0, 0)", "equivalent_wavevectors": 6, "frequency_cm-1": 22, "speed_km_per_s": 3.3, "lifetime_ps": 24, "percent_of_heat": 3.4}, {"branch": 1, "at": "q = (1/9, 1/9, 0)", "equivalent_wavevectors": 6, "frequency_cm-1": 25, "speed_km_per_s": 2.2, "lifetime_ps": 37, "percent_of_heat": 2.0}, {"branch": 2, "at": "q = (2/9, 0, 1/7)", "equivalent_wavevectors": 12, "frequency_cm-1": 37, "speed_km_per_s": 2.5, "lifetime_ps": 16, "percent_of_heat": 1.9}], "heat_capacity_weighted_anharmonic_linewidth_percent_of_frequency": 3.5, "cubic_forces_at_classical_thermal_displacements_percent_of_harmonic": 15, "four_phonon_percent_of_heat_carrying_phonons_scattering": 12, "tunnelling_percent_of_conductivity": 10}, "structure": {"cell": {"a": 6.355, "c": 6.623}, "sites": [["Cd", "2c", "1/3", "2/3", 0], ["Ru", "1b", 0, 0, 0.5], ["C", "6k", 0.2494, 0, 0.3155], ["N", "6k", 0.3846, 0, 0.1949]], "relaxed_in": "r²SCAN", "starting_structure": "a calculated one from the Open Quantum Materials Database"}, "ground_state": {"method": "r²SCAN", "program": "dft", "energy_above_hull_meV_per_atom": 133, "magnetic_order": "none"}, "notes_on_the_results": {"notes": ["The isotopes' scattering is by Tamura's formula, with each atom's density of modes from our own sum over 22,222 wavevectors, in place of phono3py's widths.", "The four-phonon rates are our own sum of the golden rule. Beside the quartic constants, their amplitude has the cubic ones in second order, which cancel much of the quartic term where stiff bonds swing.", "Resonances, which the three-phonon rates already count, are subtracted from the four-phonon ones, and a rate that then falls below zero is set to zero.", "The conductivity would be 13% higher without four-phonon scattering, and unchanged in the relaxation-time approximation.", "Our own correction for the longest sound waves, which phono3py's mesh samples poorly, gives 14% of the conductivity.", "The grains' walls are taken to scatter every phonon. The conductivity in grains includes 0.26 W/(m K) of tunnelling, which was calculated again with the walls' scattering added to the modes' widths. The values by axis within one grain include tunnelling.", "Tunnelling isn't calculated again for the mean values without four-phonon scattering and with one isotope of each element, but is held at 0.26 W/(m K).", "By the fitted force constants, the lowest optical mode at Γ is 71 cm⁻¹, moving the atoms mostly along c, with 93% of its kinetic energy on Cd; and the lowest mode of the waves that double the cell, at L, is 47 cm⁻¹, with 64% of its kinetic energy on Cd, 14% on Ru and 14% on N. A mode can be low because its atoms are heavy, so these shares needn't show which atom is held most loosely.", "A separate calculation of its harmonic spectrum, by frozen waves, found no imaginary mode at its own wavevectors."]}, "run_times": {"this_property": ["Drawing of randomly displaced supercells: 1 s on 4 vCPUs (AMD EPYC).", "r²SCAN single point, 50 runs: from 7 s to 15 s (both of those: 75 atoms, 4 k-points) on 16 vCPUs (AMD EPYC), summing to 8.2 min.", "r²SCAN single point, 38 runs: from 10 s (45 atoms, 4 k-points) to 23 s (45 atoms, 2×2×2 k-mesh) on 4 vCPUs (AMD EPYC), summing to 12 min.", "r²SCAN DFPT permittivity and Born charges with their ground state (15 atoms, 4×4×4 k-mesh, further k-points of its own for the field's response): 13 s on 16 vCPUs (AMD EPYC).", "phono3py and our own script, phonon Boltzmann transport with three-phonon scattering and randomly sampled four-phonon processes, after a fit of force constants to given forces (15 atoms, 567 three-phonon q-points): 16 min on 16 vCPUs (Intel Xeon).", "Together these used 7.4 vCPU-hours."]}}